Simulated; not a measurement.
{"formula": "HfNb4Ir5", "space_group": "P4/mmm", "property": "orbital make-up of the electronic states", "method": {"name": "r²SCAN, with Löwdin's projections of the states", "program": "our DFT code", "known_error": "In our tests on 61 crystals, our DFT code and VASP agreed within 0.05 eV on a centre and 1 point on a share nine times in ten, but another choice of orbitals often changes a share by 10 to 60% of itself, and typically moves a centre by 0.1 eV, or by 0.3 for an early metal's d and 0.7 for a metal's p."}, "notes": ["Our DFT code projects the states on free atoms' orbitals, made orthogonal by Löwdin's method, and our own script averages over energy, so counts and shares are approximate.", "A shell's centre is the mean energy of the middle 80% of its filled states, over all its element's atoms, and its marks are the means around their 10% and 90% points. Its count includes its share of the bonds, so a formally empty shell has one too.", "Energies are from the Fermi level, and states are counted down to −12 eV, or −17 for Hf 5d and Nb 4d. A shell may have gaps between its marks, so its centre is a mean and needn't be a level. Weight in a distant band can pull a mark far out, and the centre too.", "Densities of states are of both spins, and are converged to about 5%, except beside narrow peaks and in dips. Those at the Fermi level are averaged over about 0.1 eV, so beside a steep edge they take in its tail.", "The rest of the states lies in shells that aren't named, such as most elements' outer s, or in no orbital, as between the atoms. Most metals' empty p shells aren't projected on, so their neighbours' counts and shares take in part of that weight.", "These states are calculated without spin–orbit coupling, which would split Hf 5d and Ir 5d."], "values": {"filled_shells": {"Hf 5d": {"electrons_per_atom": 3.0, "centre_eV": -3.26, "lower_mark_eV": -5.7, "upper_mark_eV": -0.5}, "Nb 4d": {"electrons_per_atom": 4.2, "centre_eV": -2.75, "lower_mark_eV": -5.4, "upper_mark_eV": -0.4}, "Ir 5d": {"electrons_per_atom": 7.9, "centre_eV": -3.27, "lower_mark_eV": -5.2, "upper_mark_eV": -1.2}}, "states_at_the_fermi_level_per_eV_per_atom": 0.74, "mean_states_per_eV_per_atom_in_ranges_from_the_fermi_level": {"−1.5 to 0 eV": 0.87, "−0.3 to 0 eV": 0.78, "0 to 0.3 eV": 0.73, "0 to 1.5 eV": 0.6}, "shares_at_the_fermi_level_percent": {"Nb 4d": 51, "Ir 5d": 26, "Hf 5d": 10, "the rest": 13}, "states_at_the_fermi_level_per_eV_per_atom_of_its_element": {"Hf 5d": 0.73, "Nb 4d": 0.94, "Ir 5d": 0.38}}, "structure": {"cell": {"a": 2.905, "c": 19.095}, "sites": [["Hf", "1a", 0, 0, 0], ["Nb", "2g", 0, 0, 0.2004], ["Nb", "2g", 0, 0, 0.4001], ["Ir", "1d", 0.5, 0.5, 0.5], ["Ir", "2h", 0.5, 0.5, 0.1006], ["Ir", "2h", 0.5, 0.5, 0.3001]], "relaxed_in": "r²SCAN", "starting_structure": "a calculated one from the Alexandria database"}, "ground_state": {"method": "r²SCAN", "program": "our DFT code", "energy_above_hull_meV_per_atom": 51, "magnetic_order": "none"}, "notes_on_the_results": {"notes": ["Within 1.5 eV of the Fermi level the density of states, per eV and atom and averaged over about 0.1 eV, is highest (1.07) at −0.60 eV. Within 1.5 eV of the Fermi level it is lowest (0.42) at +1.05 eV."]}, "run_times": {"this_property": ["Our DFT code, r²SCAN single point with density of states (10 atoms, 432 k-points, 2,116-point k-mesh for the density of states): 23 s on 16 vCPUs (AMD EPYC)."]}}